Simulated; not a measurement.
{"formula": "FeW3(PO4)6", "space_group": "P1", "property": "dielectric response", "method": {"name": "r²SCAN+U (U = 2.5 eV on Fe and 3 eV on W) finite displacements for the vibrations and the Born charges, by forces and Berry phases, and HSE06 perturbation theory for the electronic permittivity, at 0 K, in its magnetic order", "program": "dft", "known_error": "In our tests of this method on magnetic insulators in which HSE06 gave a value, most of them with a U, the electronic permittivity was typically 5% from the measured one (12 crystals, whose mean errors reached 10%), and the static one typically 7% (15, many measured at room temperature, whose mean errors reached 21%), but no tested crystal had a moment on a 4d or 5d metal."}, "notes": ["Perturbation theory here doesn't take r²SCAN with spin, so the electronic permittivity is HSE06's, on the same structure.", "The indices and the reflectance, at normal incidence, hold well below the gap and above the vibrations, and the polarisability is by Clausius and Mossotti's relation. A single permittivity is a mean over directions, and the single index and the reflectance follow from the mean electronic permittivity. The principal indices are listed lowest first, and the birefringence is their spread.", "Tensors have x along a and y in the plane of a and b, and a Born tensor is that of the atom at its site's listed position, with a row for each direction of the field. An element's sites are numbered in the structure's order.", "The listed frequencies are harmonic, at Γ and transverse, with each degenerate set given once. Stability away from Γ wasn't calculated.", "The static permittivity is for a cell that keeps its shape, so it leaves out any part from a piezoelectric strain.", "The values leave out spin–orbit coupling.", "The remaining notes are on the crystal's structure and ground state.", "The gap in r²SCAN+U may be too narrow, but a U on Mo or W can also open a gap in a crystal that is really a metal.", "The magnetic orders were compared without spin–orbit coupling, which is strong on W, and can change which is lowest.", "r²SCAN+U can choose the wrong magnetic order, or give one to a crystal that really has none.", "With a U, an order of the d orbitals can distort a crystal far more than it really does."], "caution": "Some of these results are doubtful; see the notes after them.", "values": {"static_permittivity": 9.65, "electronic_permittivity": 3.4, "ionic_permittivity": 6.25, "refractive_index": 1.84, "principal_refractive_indices": [1.828, 1.844, 1.858], "birefringence": 0.031, "reflectance_below_the_gap": 0.088, "electronic_polarisability_Å3_per_formula_unit": 49.5, "static_permittivity_tensor": [[10.1, -0.25, 0.37], [-0.25, 9.34, -0.56], [0.37, -0.56, 9.47]], "electronic_permittivity_tensor": [[3.43, 0.03, 0.03], [0.03, 3.41, -0.01], [0.03, -0.01, 3.35]], "born_charges_e": [{"site": "Fe", "mean": 4.34, "tensor": [[4.42, -0.35, -0.17], [0.3, 4.35, -0.11], [0.1, 0.05, 4.24]]}, {"site": "W1", "mean": 6.64, "tensor": [[7.18, -0.31, -0.54], [0.36, 6.42, -0.17], [-0.31, 0.04, 6.32]]}, {"site": "W2", "mean": 6.61, "tensor": [[6.52, -0.43, 0.54], [-0.02, 6.89, -0.45], [0.14, -0.25, 6.42]]}, {"site": "W3", "mean": 6.64, "tensor": [[6.95, -0.64, 0.56], [0.44, 6.19, -0.03], [0.5, -0.12, 6.79]]}, {"site": "P1", "mean": 4.72, "tensor": [[4.94, 0.25, 0.92], [-0.58, 4.88, -0.02], [1.5, 0.79, 4.35]]}, {"site": "P2", "mean": 4.63, "tensor": [[5.28, -0.03, 0.06], [-0.52, 4.25, -0.25], [0.65, -1.41, 4.36]]}, {"site": "P3", "mean": 4.76, "tensor": [[5.27, 0.17, -0.55], [-0.59, 4.73, -0.46], [-0.13, -1.75, 4.28]]}, {"site": "P4", "mean": 4.68, "tensor": [[4.19, 0.29, 0.4], [-0.75, 5.31, 0.12], [0.93, 0.77, 4.56]]}, {"site": "P5", "mean": 4.63, "tensor": [[4.7, 0.55, -0.14], [-0.18, 4.91, 0.85], [-1.48, 0.5, 4.29]]}, {"site": "P6", "mean": 4.57, "tensor": [[4.8, 0.86, -0.39], [0.11, 4.64, 0.44], [-1.46, 0.06, 4.26]]}, {"site": "O1", "mean": -2.46, "tensor": [[-4.35, -0.3, 1.56], [-0.76, -1.21, 0.27], [1.78, 0.03, -1.82]]}, {"site": "O2", "mean": -1.85, "tensor": [[-1.57, 0.39, 0.42], [0.55, -1.9, -0.87], [0.31, -0.76, -2.07]]}, {"site": "O3", "mean": -2.1, "tensor": [[-1.47, 0.73, -0.87], [0.73, -2.33, 1.64], [-0.78, 1.21, -2.5]]}, {"site": "O4", "mean": -1.97, "tensor": [[-2.05, -1.12, 0.5], [-0.87, -2.36, 0.6], [0.48, 0.97, -1.49]]}, {"site": "O5", "mean": -1.85, "tensor": [[-2.22, -0.13, -0.87], [0.06, -1.2, 0.08], [-0.89, 0.07, -2.13]]}, {"site": "O6", "mean": -2.31, "tensor": [[-1.53, -1.14, -0.84], [-0.99, -3.61, -1.29], [-0.96, -1.66, -1.78]]}, {"site": "O7", "mean": -2.25, "tensor": [[-2.36, 1.75, -0.76], [1.26, -2.71, 1.07], [-0.89, 1.44, -1.68]]}, {"site": "O8", "mean": -2.36, "tensor": [[-3.28, 0.01, 2.15], [0.25, -1.06, -0.09], [1.68, 0.19, -2.72]]}, {"site": "O9", "mean": -2.08, "tensor": [[-2.81, 0.1, 1.58], [0.29, -1.0, -0.04], [1.25, 0.2, -2.43]]}, {"site": "O10", "mean": -2.36, "tensor": [[-1.48, -1.02, -0.47], [-1.09, -3.92, -1.26], [-0.74, -1.52, -1.67]]}, {"site": "O11", "mean": -2.54, "tensor": [[-2.51, 1.71, -0.95], [1.5, -3.26, 1.27], [-0.97, 1.59, -1.86]]}, {"site": "O12", "mean": -2.31, "tensor": [[-3.15, 0.12, -1.86], [0.12, -1.08, 0.09], [-1.75, 0.2, -2.71]]}, {"site": "O13", "mean": -2.24, "tensor": [[-2.18, -1.45, 0.74], [-1.34, -2.81, 0.95], [1.06, 1.65, -1.73]]}, {"site": "O14", "mean": -2.3, "tensor": [[-1.37, 0.66, -0.86], [0.93, -2.7, 1.65], [-0.99, 1.44, -2.82]]}, {"site": "O15", "mean": -2.07, "tensor": [[-1.35, 0.48, 0.49], [0.75, -2.32, -1.42], [0.69, -1.26, -2.52]]}, {"site": "O16", "mean": -2.27, "tensor": [[-3.92, -0.44, 1.19], [-0.38, -1.19, 0.17], [1.89, 0.08, -1.72]]}, {"site": "O17", "mean": -2.03, "tensor": [[-1.45, -0.87, -1.02], [-0.66, -2.33, -1.46], [-0.45, -1.13, -2.3]]}, {"site": "O18", "mean": -1.97, "tensor": [[-3.15, 0.14, -0.75], [0.44, -1.25, 0.1], [-1.21, -0.02, -1.52]]}, {"site": "O19", "mean": -2.31, "tensor": [[-1.52, 1.11, 0.43], [1.12, -3.67, -1.34], [0.73, -1.76, -1.75]]}, {"site": "O20", "mean": -1.91, "tensor": [[-1.44, -0.51, 0.59], [-0.34, -2.08, 0.88], [0.56, 0.9, -2.22]]}, {"site": "O21", "mean": -2.06, "tensor": [[-1.56, -0.91, 0.91], [-0.61, -2.18, 1.19], [0.77, 1.43, -2.45]]}, {"site": "O22", "mean": -1.97, "tensor": [[-1.49, 0.63, 0.35], [0.78, -2.93, -0.8], [0.62, -1.06, -1.5]]}, {"site": "O23", "mean": -2.57, "tensor": [[-4.52, 0.49, -1.57], [0.48, -1.15, 0.27], [-2.15, 0.21, -2.05]]}, {"site": "O24", "mean": -2.08, "tensor": [[-1.52, -0.79, -0.78], [-0.8, -2.3, -1.57], [-0.49, -1.16, -2.43]]}], "infrared_active_frequencies_cm-1": [50, 61, 97, 107, 108, 115, 120, 127, 131, 137, 140, 143, 144, 152, 160, 163, 167, 170, 187, 194, 205, 210, 217, 218, 226, 232, 235, 239, 251, 255, 260, 276, 280, 285, 292, 304, 308, 314, 318, 322, 324, 334, 349, 360, 368, 373, 381, 405, 406, 407, 415, 420, 430, 431, 436, 440, 446, 530, 535, 542, 552, 554, 558, 567, 572, 579, 580, 589, 594, 626, 629, 632, 649, 656, 663, 873, 880, 891, 912, 932, 957, 968, 982, 1021, 1025, 1053, 1058, 1080, 1087, 1090, 1117, 1133, 1149, 1164, 1166, 1175, 1195, 1205, 1288], "permittivity_that_each_adds": [0.02, 0.04, 0.06, 0.05, 0.06, 0.02, 0.01, 0.01, 0.02, 0.02, 0.02, 0.02, 0.04, 0.02, 0.04, 0.01, 0.02, 0.01, 0.05, 0.05, 0.16, 0.04, 0.22, 0.1, 0.17, 0.03, 0.03, 0.02, 0.03, 0.19, 0.2, 0.11, 0.06, 0.33, 0.01, 0.12, 0.07, 0.69, 0.07, 0.49, 0.15, 0.56, 0.02, 0.04, 0.09, 0.01, 0.06, 0.01, 0.01, 0.0, 0.01, 0.0, 0.0, 0.01, 0.0, 0.01, 0.01, 0.01, 0.01, 0.01, 0.01, 0.01, 0.0, 0.01, 0.01, 0.01, 0.0, 0.0, 0.0, 0.02, 0.03, 0.02, 0.01, 0.01, 0.0, 0.19, 0.14, 0.17, 0.0, 0.13, 0.12, 0.15, 0.13, 0.07, 0.02, 0.01, 0.01, 0.0, 0.02, 0.01, 0.0, 0.01, 0.02, 0.05, 0.05, 0.04, 0.01, 0.0, 0.0], "other_optical_frequencies_cm-1": [], "highest_polar_longitudinal_frequency_cm-1": 1291}, "structure": {"cell": {"a": 8.557, "b": 8.57, "c": 8.818, "alpha": 118.71, "beta": 90.03, "gamma": 119.8}, "sites": [["Fe", "1a", 0, 0, 0], ["W", "1a", 0.2133, 0.4262, 0.6469], ["W", "1a", 0.5029, 0.9986, 0.496], ["W", "1a", 0.7132, 0.4202, 0.1384], ["P", "1a", 0.1127, 0.4914, 0.3124], ["P", "1a", 0.3198, 0.2095, 0.8195], ["P", "1a", 0.3873, 0.2086, 0.3151], ["P", "1a", 0.6088, 0.9307, 0.8274], ["P", "1a", 0.8272, 0.9311, 0.3204], ["P", "1a", 0.8892, 0.4962, 0.8181], ["O", "1a", 0.0803, 0.5217, 0.794], ["O", "1a", 0.1156, 0.3176, 0.1526], ["O", "1a", 0.1399, 0.4982, 0.4872], ["O", "1a", 0.1609, 0.0497, 0.8445], ["O", "1a", 0.2143, 0.0482, 0.153], ["O", "1a", 0.2638, 0.7107, 0.3474], ["O", "1a", 0.291, 0.3699, 0.8145], ["O", "1a", 0.3492, 0.3348, 0.4909], ["O", "1a", 0.3578, 0.0952, 0.6437], ["O", "1a", 0.4499, 0.7147, 0.7941], ["O", "1a", 0.4515, 0.0852, 0.3506], ["O", "1a", 0.508, 0.3572, 0.9822], ["O", "1a", 0.5574, 0.3815, 0.3014], ["O", "1a", 0.5567, 0.9311, 0.6573], ["O", "1a", 0.6004, 0.104, 0.9928], ["O", "1a", 0.6331, 0.8876, 0.343], ["O", "1a", 0.7394, 0.2904, 0.6375], ["O", "1a", 0.7968, 0.9612, 0.8471], ["O", "1a", 0.821, 0.7325, 0.2809], ["O", "1a", 0.8538, 0.9688, 0.1702], ["O", "1a", 0.8623, 0.4552, 0.9699], ["O", "1a", 0.8918, 0.6854, 0.8523], ["O", "1a", 0.9181, 0.4651, 0.276], ["O", "1a", 0.9847, 0.1245, 0.5046]], "relaxed_in": "r²SCAN+U (U = 2.5 eV on Fe and 3 eV on W)", "starting_structure": "a calculated one from the Materials Project"}, "ground_state": {"method": "r²SCAN+U", "program": "dft", "energy_above_hull_meV_per_atom": 3, "magnetic_order": "ferrimagnetic"}, "notes_on_the_results": {"notes": ["Of the 6.25 that the ions add to the mean permittivity, 0.69 comes from the vibration at 314 cm⁻¹ (kinetic energy 70% O and 18% W) and 0.56 from that at 334 cm⁻¹ (84% O and 11% W). The lowest vibration that adds 0.1 or more is at 205 cm⁻¹ (80% O), and adds 0.16. The polar vibrations' mean frequency, weighted by what each adds and taken over inverse squares, is 270 cm⁻¹. That leaves out those under 97 cm⁻¹, which together add only 0.06.", "The lowest optical vibration's kinetic energy is 81% O and 15% W, and the highest one's 63% O and 37% P.", "Where the gap without exact exchange is narrow or closed, as it is here, HSE06's electronic permittivity can be far off.", "For comparison, the crystal was relaxed again and calculated wholly in PBEsol, with a U of 3.5 eV on Fe and 6.2 eV on W. Its volume there is 0.8% larger. Its gap on the k-mesh is then 1.73 eV. That gives a mean electronic permittivity of 3.64 and a static one of 10.1, with the lowest vibration at 50 cm⁻¹. That relaxation, and any run in PBEsol with phonons or Berry phases, count in this record's times, but not in its values.", "The remaining notes are on the crystal's structure and ground state.", "The crystal's relaxation began in space group R3 with 34 atoms in the primitive cell, and didn't keep that symmetry."]}, "run_times": {"this_property": ["r²SCAN+U finite-difference Γ-point phonons with their ground state (34 atoms, 48 k-points, spin-polarised): 4.1 h on 16 vCPUs (Intel Xeon).", "r²SCAN+U single point with Berry-phase polarisation, 205 runs (34 atoms, 5×5×5 k-mesh, spin-polarised): 75 s to 9.0 min each on 16 vCPUs, summing to 9.9 h.", "HSE06 single point (34 atoms, 3×3×3 k-mesh, spin-polarised): 32 min on 16 vCPUs (Intel Xeon).", "HSE06 DFPT permittivity and Born charges with their ground state (34 atoms, 3×3×3 k-mesh, further k-points of its own for the field's response, spin-polarised): 46 min on 32 vCPUs (Intel Xeon).", "PBEsol+U single point, 4 runs (spin-polarised): from 25 s (68 atoms, 12 k-points) to 2.1 min (68 atoms, 60 k-points) on 16 vCPUs, summing to 4.7 min.", "PBEsol+U search for the lowest filling of the orbitals (68 atoms, 4 k-points, spin-polarised, light settings): 4.2 min on 16 vCPUs (Intel Xeon).", "PBEsol+U relaxation (68 atoms, 12 k-points, spin-polarised, 8 steps): 87 s on 16 vCPUs (Intel Xeon).", "PBEsol+U single point with band energies, 3 runs (34 atoms, 108 k-points, spin-polarised): from 78 s (bands at 15 k-points) to 2.4 min (bands at 120 k-points) on 16 vCPUs (Intel Xeon), summing to 5.8 min.", "PBEsol+U DFPT Γ-point phonons, permittivity and Born charges with their ground state (34 atoms, 48 k-points, further k-points of its own for the field's response, spin-polarised): 38 min on 16 vCPUs (Intel Xeon).", "Together these used 271 vCPU-hours."]}}